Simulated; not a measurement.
{"formula": "C3H9N3O2", "space_group": "P2_12_12_1", "property": "orbital make-up of the electronic states", "method": {"name": "r²SCAN+rVV10, with Löwdin's projections of the states", "program": "our DFT code", "known_error": "In our tests on 61 crystals, our DFT code and VASP agreed within 0.05 eV on a centre and 1 point on a share nine times in ten, but another choice of orbitals often changes a share by 10 to 60% of itself, and typically moves a centre by 0.1 eV, or by 0.3 for an early metal's d and 0.7 for a metal's p."}, "notes": ["Our DFT code projects the states on free atoms' orbitals, made orthogonal by Löwdin's method, and our own script averages over energy, so counts and shares are approximate.", "A shell's centre is the mean energy of the middle 80% of its filled states, over all its element's atoms, and its marks are the means around their 10% and 90% points. Its count includes its share of the bonds, so a formally empty shell has one too.", "What a shell has below the lowest energy that is counted, as in the 2s bands of N, O and F, is left out, so its count can be short.", "Energies are from the valence-band top, and states are counted down to −12 eV. A shell may have gaps between its marks, so its centre is a mean and needn't be a level. Weight in a distant band can pull a mark far out, and the centre too.", "The shares of the highest filled and the lowest empty state are means over any states that are degenerate with them. Those within 0.3 eV can differ, since a flatter band nearby can outweigh that state.", "The rest of the states lies in shells that aren't named, such as most elements' outer s, or in no orbital, as between the atoms.", "The remaining notes are on the crystal's structure and ground state.", "In a crystal of molecules, the gap in r²SCAN+rVV10 was typically 35 to 45% narrower than by G₀W₀ in our tests."], "structure": {"cell": {"a": 6.943, "b": 6.588, "c": 11.7}, "sites": [["C", "4a", 0.0334, -0.0035, 0.4012], ["C", "4a", 0.1078, 0.3294, 0.7791], ["C", "4a", 0.1494, 0.9064, 0.9736], ["H", "4a", 0.0347, 0.5749, 0.2617], ["H", "4a", 0.0567, 1.0099, 0.9255], ["H", "4a", 0.087, 0.8862, 0.0583], ["H", "4a", 0.1476, 0.2735, 0.6927], ["H", "4a", 0.1234, 0.9394, 0.5619], ["H", "4a", 0.1529, 0.7595, 0.9305], ["H", "4a", 0.1813, 0.3965, 0.9937], ["H", "4a", 0.2091, 0.1139, 0.2767], ["H", "4a", 0.2323, 0.3826, 0.1405], ["O", "4a", 0.0669, 0.8138, 0.6931], ["O", "4a", 0.2396, 0.4015, 0.8399], ["N", "4a", 0.075, 0.0629, 0.2968], ["N", "4a", 0.1385, 0.4137, 0.0769], ["N", "4a", 0.1583, 0.0125, 0.4871]], "relaxed_in": "r²SCAN+rVV10", "starting_structure": "a calculated one from the Materials Project"}, "values": {"filled_shells": {"C 2p": {"electrons_per_atom": 2.3, "centre_eV": -5.35, "lower_mark_eV": -8.6, "upper_mark_eV": -3.7}, "H 1s": {"electrons_per_atom": 0.6, "centre_eV": -6.17, "lower_mark_eV": -9.5, "upper_mark_eV": -2.0}, "O 2p": {"electrons_per_atom": 4.7, "centre_eV": -2.67, "lower_mark_eV": -6.8, "upper_mark_eV": -0.5}, "N 2p": {"electrons_per_atom": 4.0, "centre_eV": -4.79, "lower_mark_eV": -9.3, "upper_mark_eV": -0.3}}, "shares_within_0.3_eV_of_the_valence_band_top_percent": {"N 2p": 72, "O 2p": 14, "H 1s": 8, "C 2p": 4, "the rest": 2}, "shares_within_0.3_eV_of_the_conduction_band_bottom_percent": {"C 2p": 52, "O 2p": 26, "N 2p": 6, "H 1s": 5, "the rest": 10}, "shares_of_the_highest_filled_state_percent": {"N 2p": 85, "H 1s": 8, "C 2p": 4, "O 2p": 1, "the rest": 1}, "shares_of_the_lowest_empty_state_percent": {"C 2p": 52, "O 2p": 24, "H 1s": 7, "N 2p": 6, "the rest": 10}}, "ground_state": {"method": "r²SCAN+rVV10", "program": "our DFT code", "energy_above_hull_meV_per_atom": 83, "magnetic_order": "none"}, "run_times": {"this_property": ["Our DFT code, r²SCAN+rVV10 single point with density of states (68 atoms, 48 k-points, 360-point k-mesh for the density of states): 2.9 min on 16 vCPUs (Intel Xeon)."]}}